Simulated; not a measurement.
{"material": "amorphous Hf₀.₈Ga₀.₂O₁.₉ on GaN", "family": "amorphous insulators on GaN and silicon carbide", "design": {"channel": "GaN", "host": "Hf", "guest": "Ga", "share": 0.2, "nitrogen": 0}, "what": "one cell of amorphous Hf₀.₈Ga₀.₂O₁.₉", "formula": "Ga8Hf32O76", "method": "Quenched from the melt with the learned potential PET-MAD, which also gave the vibrations, and relaxed with its cell in r²SCAN (our DFT code). The gap with vibrations is from one snapshot, so its difference from the gap at rest is noisy. A gap is at Γ. It passes over one filled level for every 20 anions, and up to as many empty ones that are spread over fewer than ten atoms. The optical permittivity is from r²SCAN in VASP.", "check_against_measurements": {"summary": "Barriers for holes were compared with 18 photoemission values from three groups, mostly of simple oxides on GaN. A change of insulator within one group's values was 0.63 eV off, against 1.03 eV for predicting no change, but among the metal oxides alone it was hardly better than predicting no change. Barriers for electrons failed the same check (1.6 eV off, no better than no change), and oxynitrides, the interface's own dipole and the other properties are unchecked.", "properties": {"barrier for holes": {"bar": "missed, with an error in a change of 0.63 eV, where 0.5 was allowed and predicting no change gives 1.03", "least_change_taken_as_resolved": "0.65 eV"}}, "failed": {"barrier for electrons": "an error in a change of 1.63 eV, against a bar of 0.50 and 1.60 for predicting no change"}}, "known_limit": "Against 12 measured cases on GaN and SiC, ten of this method's conduction edges were within about 0.8 eV, as often high as low. MgO's was about 3 eV too low, and that of an oxide of Al and Ti 1.5 eV too high. So a change in the barrier for electrons between insulators was no better than predicting none.", "caveats": ["By our own rule, a cell is partly crystallised if its cations' strongest Bragg peak is over half a perfect crystal's. Glassy ones have 0.15 to 0.4 of it, and some lie between.", "The hybrid's gaps of these glasses can miss those of real films by about 2 eV either way. Silica's is 9.9 eV against a measured 8.9 (Afanas'ev and Stesmans, 2000), and MgO's barriers on GaN are 2.3 eV for holes and 0.1 for electrons, against a measured 1.2 and 2.8 (Supardan and colleagues, 2019)."], "quench_ps": 13.8, "partly_crystallised": false, "density_g_cm3": 8.235, "optical_permittivity_zz": 3.997, "gap_ev": {"r2scan": 4.21, "hse06": 5.302, "dielectric_dependent_pbe0": 6.05, "dielectric_dependent_pbe0_with_vibrations": 5.764}, "cations": {"Ga": {"anions_around": 4.5, "median_bond_angstrom": 1.9}, "Hf": {"anions_around": 6.219, "median_bond_angstrom": 2.112}}, "largest_force_left_ev_angstrom": 0.297, "structure_from_learned_potential": {"lattice_angstrom": [[11.527, 0.0, 0.0], [0.0, 11.527, 0.0], [0.0, 0.0, 11.527]], "sites_fractional": [["Ga", 0.5868, 0.0878, 0.5806], ["O", 0.5188, 0.329, 0.2037], ["O", 0.2449, 0.7788, 0.8843], ["O", 0.8318, 0.2102, 0.994], ["O", 0.7316, 0.0014, 0.4602], ["O", 0.4676, 0.1693, 0.6717], ["Hf", 0.556, 0.8055, 0.1222], ["Ga", 0.2798, 0.0556, 0.2609], ["O", 0.7553, 0.1476, 0.2039], ["Hf", 0.9677, 0.803, 0.0573], ["O", 0.5195, 0.0258, 0.8169], ["O", 0.9703, 0.1172, 0.804], ["Hf", 0.1404, 0.3093, 0.2092], ["Hf", 0.1811, 0.3604, 0.4801], ["O", 0.7876, 0.7993, 0.3779], ["O", 0.9234, 0.805, 0.8653], ["O", 0.4356, 0.5817, 0.2286], ["Hf", 0.5648, 0.2001, 0.8459], ["O", 0.1832, 0.5774, 0.8122], ["O", 0.2501, 0.9306, 0.3502], ["Hf", 0.6262, 0.8632, 0.4189], ["Ga", 0.0041, 0.1393, 0.5021], ["O", 0.8736, 0.9458, 0.0752], ["O", 0.3492, 0.0284, 0.113], ["Ga", 0.1363, 0.0683, 0.8102], ["Hf", 0.3785, 0.6652, 0.882], ["O", 0.1594, 0.4908, 0.1655], ["O", 0.8136, 0.3265, 0.3181], ["O", 0.9437, 0.0236, 0.5977], ["O", 0.1328, 0.8769, 0.1079], ["O", 0.4089, 0.7859, 0.0369], ["O", 0.2869, 0.2861, 0.0855], ["O", 0.7641, 0.0026, 0.8705], ["O", 0.4674, 0.3545, 0.8257], ["Hf", 0.2341, 0.8719, 0.5243], ["Hf", 0.4626, 0.2824, 0.3763], ["O", 0.0784, 0.9225, 0.7713], ["O", 0.1233, 0.15, 0.9595], ["O", 0.2892, 0.9867, 0.6301], ["Hf", 0.8986, 0.4401, 0.4388], ["Hf", 0.2772, 0.5549, 0.2851], ["O", 0.4114, 0.1466, 0.2813], ["Hf", 0.776, 0.1567, 0.3798], ["O", 0.6609, 0.7638, 0.9756], ["O", 0.5893, 0.7057, 0.4824], ["O", 0.2748, 0.001, 0.8732], ["Hf", 0.8025, 0.2786, 0.6778], ["Ga", 0.2825, 0.627, 0.593], ["O", 0.049, 0.3529, 0.3575], ["O", 0.3211, 0.5578, 0.0017], ["Ga", 0.2564, 0.2413, 0.9308], ["Hf", 0.7152, 0.6021, 0.9973], ["Hf", 0.3805, 0.3286, 0.6723], ["Hf", 0.5154, 0.7573, 0.6432], ["O", 0.5445, 0.5712, 0.9221], ["Hf", 0.8149, 0.3108, 0.1438], ["O", 0.5322, 0.4444, 0.3967], ["O", 0.7444, 0.3962, 0.5699], ["Hf", 0.4442, 0.1936, 0.1051], ["Hf", 0.6229, 0.8926, 0.8616], ["Hf", 0.7508, 0.0563, 0.0448], ["O", 0.0267, 0.4362, 0.5621], ["Hf", 0.0904, 0.7387, 0.8002], ["O", 0.6292, 0.6148, 0.6728], ["O", 0.9705, 0.7856, 0.2351], ["O", 0.6958, 0.1412, 0.6866], ["O", 0.6486, 0.6614, 0.1736], ["O", 0.1689, 0.737, 0.633], ["O", 0.5401, 0.931, 0.5632], ["O", 0.3514, 0.2862, 0.5066], ["O", 0.1544, 0.1468, 0.247], ["O", 0.1223, 0.3776, 0.9026], ["O", 0.5165, 0.4315, 0.6235], ["O", 0.9379, 0.3448, 0.7765], ["O", 0.258, 0.5371, 0.4643], ["O", 0.1393, 0.2, 0.53], ["Hf", 0.8126, 0.6722, 0.6949], ["O", 0.7155, 0.4487, 0.1023], ["O", 0.2284, 0.4154, 0.6551], ["Hf", 0.9062, 0.9046, 0.4703], ["Hf", 0.9859, 0.2504, 0.9235], ["O", 0.2518, 0.196, 0.7673], ["O", 0.6002, 0.1869, 0.4457], ["O", 0.2764, 0.3649, 0.3181], ["O", 0.9459, 0.5606, 0.3298], ["O", 0.9848, 0.3255, 0.1024], ["O", 0.0673, 0.6738, 0.9792], ["O", 0.7204, 0.5408, 0.347], ["O", 0.0684, 0.8585, 0.441], ["O", 0.6887, 0.3314, 0.8077], ["O", 0.8742, 0.2369, 0.5163], ["O", 0.3981, 0.6198, 0.708], ["O", 0.2122, 0.7054, 0.2851], ["O", 0.9767, 0.6082, 0.7368], ["Hf", 0.1594, 0.5294, 0.9959], ["Hf", 0.2768, 0.9022, 0.0132], ["O", 0.5468, 0.8822, 0.2742], ["O", 0.6922, 0.8176, 0.7211], ["O", 0.8927, 0.819, 0.6271], ["O", 0.6069, 0.956, 0.0471], ["Hf", 0.5934, 0.4773, 0.7834], ["O", 0.407, 0.1809, 0.9337], ["Hf", 0.902, 0.9511, 0.7587], ["Hf", 0.0718, 0.4606, 0.7318], ["Hf", 0.5823, 0.4968, 0.235], ["Ga", 0.1227, 0.8317, 0.2804], ["O", 0.7625, 0.5612, 0.8379], ["O", 0.3686, 0.7617, 0.5345], ["O", 0.4782, 0.8014, 0.808], ["O", 0.8568, 0.664, 0.0877], ["Ga", 0.3682, 0.0548, 0.7508], ["O", 0.8175, 0.5919, 0.5443], ["O", 0.6053, 0.1865, 0.0161], ["Hf", 0.8341, 0.6673, 0.2669], ["Hf", 0.641, 0.5301, 0.5113], ["O", 0.93, 0.0642, 0.3765]]}, "structure_after_r2scan": {"lattice_angstrom": [[11.458, 0.185, -0.09], [0.185, 11.302, 0.058], [-0.09, 0.058, 11.66]], "sites_fractional": [["Ga", 0.5949, 0.0848, 0.5792], ["O", 0.5097, 0.3364, 0.2066], ["O", 0.2416, 0.7843, 0.8783], ["O", 0.8317, 0.2062, 0.0063], ["O", 0.7389, 0.9924, 0.4541], ["O", 0.4848, 0.1739, 0.6676], ["Hf", 0.5412, 0.7845, 0.1406], ["Ga", 0.2721, 0.0562, 0.2644], ["O", 0.7657, 0.1408, 0.2129], ["Hf", 0.9651, 0.7973, 0.0445], ["O", 0.4986, 0.0278, 0.8218], ["O", 0.9115, 0.127, 0.793], ["Hf", 0.1385, 0.3191, 0.2097], ["Hf", 0.1906, 0.3728, 0.4732], ["O", 0.7908, 0.789, 0.382], ["O", 0.9065, 0.7727, 0.8591], ["O", 0.4527, 0.6071, 0.2232], ["Hf", 0.5672, 0.1905, 0.8617], ["O", 0.1952, 0.5742, 0.8185], ["O", 0.2166, 0.9416, 0.3593], ["Hf", 0.6293, 0.8568, 0.4205], ["Ga", 0.0364, 0.1291, 0.4759], ["O", 0.8677, 0.9452, 0.0046], ["O", 0.3385, 0.0286, 0.1183], ["Ga", 0.1437, 0.0319, 0.7868], ["Hf", 0.3742, 0.66, 0.8753], ["O", 0.16, 0.503, 0.1661], ["O", 0.8242, 0.3219, 0.323], ["O", 0.0416, 0.9899, 0.5665], ["O", 0.1188, 0.8842, 0.0926], ["O", 0.4116, 0.7927, 0.0242], ["O", 0.2676, 0.2881, 0.0779], ["O", 0.7044, 0.0422, 0.884], ["O", 0.4821, 0.3579, 0.8255], ["Hf", 0.1916, 0.8853, 0.5306], ["Hf", 0.4647, 0.2862, 0.3758], ["O", 0.041, 0.9184, 0.8052], ["O", 0.1114, 0.1455, 0.9052], ["O", 0.2482, 0.0007, 0.66], ["Hf", 0.9038, 0.4414, 0.4423], ["Hf", 0.2872, 0.5698, 0.272], ["O", 0.4032, 0.1476, 0.2874], ["Hf", 0.785, 0.1541, 0.3878], ["O", 0.6451, 0.7526, 0.9934], ["O", 0.579, 0.7024, 0.4856], ["O", 0.279, 0.0119, 0.8779], ["Hf", 0.8189, 0.249, 0.6766], ["Ga", 0.2705, 0.6308, 0.586], ["O", 0.0522, 0.3596, 0.3558], ["O", 0.3269, 0.5617, 0.0084], ["Ga", 0.2476, 0.239, 0.9192], ["Hf", 0.7171, 0.5945, 0.0026], ["Hf", 0.3942, 0.3437, 0.6728], ["Hf", 0.4958, 0.7586, 0.6351], ["O", 0.5492, 0.5642, 0.917], ["Hf", 0.8271, 0.3055, 0.1506], ["O", 0.5399, 0.4469, 0.4008], ["O", 0.762, 0.3842, 0.5645], ["Hf", 0.4318, 0.1991, 0.1124], ["Hf", 0.5946, 0.8905, 0.8888], ["Hf", 0.7372, 0.0571, 0.0581], ["O", 0.0362, 0.4337, 0.5615], ["Hf", 0.0849, 0.734, 0.8031], ["O", 0.6356, 0.6279, 0.6837], ["O", 0.9582, 0.7991, 0.2195], ["O", 0.7302, 0.0993, 0.6605], ["O", 0.6636, 0.6568, 0.1861], ["O", 0.1531, 0.74, 0.6373], ["O", 0.5447, 0.9276, 0.5648], ["O", 0.3641, 0.3045, 0.5087], ["O", 0.1443, 0.1513, 0.2436], ["O", 0.1224, 0.3738, 0.8984], ["O", 0.5372, 0.4385, 0.6273], ["O", 0.9446, 0.3472, 0.7668], ["O", 0.2559, 0.5599, 0.4445], ["O", 0.1657, 0.2039, 0.5037], ["Hf", 0.8142, 0.68, 0.7143], ["O", 0.7172, 0.442, 0.1114], ["O", 0.2412, 0.4446, 0.641], ["Hf", 0.9093, 0.8963, 0.4771], ["Hf", 0.9717, 0.2502, 0.9109], ["O", 0.2791, 0.2278, 0.7583], ["O", 0.6053, 0.1846, 0.4439], ["O", 0.2827, 0.3729, 0.3131], ["O", 0.9553, 0.5688, 0.3398], ["O", 0.9898, 0.331, 0.0959], ["O", 0.0725, 0.6699, 0.9781], ["O", 0.7339, 0.5362, 0.3578], ["O", 0.0569, 0.8109, 0.4288], ["O", 0.6975, 0.3043, 0.7978], ["O", 0.8995, 0.2148, 0.5193], ["O", 0.3908, 0.6211, 0.6987], ["O", 0.2265, 0.7256, 0.2465], ["O", 0.9825, 0.6013, 0.7365], ["Hf", 0.1678, 0.5209, 0.9959], ["Hf", 0.2693, 0.9048, 0.011], ["O", 0.5366, 0.8742, 0.2839], ["O", 0.7092, 0.8385, 0.7741], ["O", 0.8736, 0.8419, 0.6375], ["O", 0.6059, 0.9442, 0.0729], ["Hf", 0.6131, 0.4703, 0.7857], ["O", 0.4052, 0.1935, 0.9425], ["Hf", 0.853, 0.9508, 0.7974], ["Hf", 0.0819, 0.457, 0.7289], ["Hf", 0.5923, 0.4966, 0.2454], ["Ga", 0.1105, 0.8322, 0.2744], ["O", 0.7721, 0.5489, 0.8484], ["O", 0.3461, 0.7828, 0.5409], ["O", 0.4762, 0.7958, 0.802], ["O", 0.8618, 0.6553, 0.0853], ["Ga", 0.3641, 0.0763, 0.7441], ["O", 0.8208, 0.5966, 0.5616], ["O", 0.5976, 0.1852, 0.0357], ["Hf", 0.8396, 0.6673, 0.2654], ["Hf", 0.655, 0.5302, 0.5221], ["O", 0.936, 0.0495, 0.3741]]}, "run_times": ["r²SCAN and HSE06 on the channel's crystal in our DFT code (4 atoms): 11 s on 16 vCPUs (Intel Xeon).", "melt, quench and vibrations of the glass with PET-MAD, 6 runs (116 atoms): 2,748 to 3,529 s each on 4 vCPUs (AMD EPYC).", "r²SCAN relaxation of the glass in our DFT code, 6 runs (116 atoms): 183 to 1,103 s each on 16 vCPUs (AMD EPYC).", "levels of the glass in our DFT code, once with HSE06 and twice with dielectric-dependent PBE0, 6 runs (116 atoms): 951 to 1,694 s each on 16 vCPUs (AMD EPYC).", "melt and quench of the insulator on the channel with PET-MAD, 10 runs (293 atoms): 785 to 4,242 s each on 16 vCPUs (AMD EPYC, Intel Xeon).", "r²SCAN relaxation of the stack in our DFT code, 10 runs (383 atoms): 478 to 972 s each on 16 vCPUs (AMD EPYC)."]}